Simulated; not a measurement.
{"formula": "SrCCl", "space_group": "C2/m", "property": "spin–orbit splittings at the band edges", "method": {"name": "r²SCAN with spin–orbit coupling", "program": "dft", "known_error": "In our tests on 11 semiconductors with no atom heavier than tellurium, r²SCAN's split-off energies were typically 5% under the measured ones (in Carrier and Wei, arXiv:cond-mat/0403409), while its gaps are usually too narrow, and its spin splittings have had only one test against measurement (Sakano et al., arXiv:1205.3005)."}, "notes": ["The bands, and so the gap, were made self-consistent with spin–orbit coupling, with no atom moved.", "The crystal has an inversion, which with time reversal keeps every level twofold, so no band's spins are split.", "Coordinates of k are in the reciprocal axes of the conventional cell.", "The remaining notes are on the crystal's structure and ground state.", "The gap in r²SCAN is typically 20 to 30% too narrow, by our tests."], "values": {"r²SCAN_gap_without_the_coupling_eV": 4.14, "r²SCAN_gap_with_the_coupling_eV": 4.14, "valence_top_at": "zone-boundary point k = (1, 0, −0.5)", "conduction_bottom_at": "zone-boundary point k = (0.5, 0.5, 0)", "valence_spin_splitting_meV": 0, "valence_spin_splitting_coefficient_α_eV_Å": 0, "conduction_spin_splitting_meV": 0, "conduction_spin_splitting_coefficient_α_eV_Å": 0}, "structure": {"cell": {"a": 8.649, "b": 4.375, "c": 7.522, "beta": 90.75}, "sites": [["Sr", "4i", 0.1607, 0, 0.2125], ["C", "4i", 0.4283, 0, 0.011], ["Cl", "4i", 0.1548, 0, 0.6374]], "relaxed_in": "r²SCAN", "starting_structure": "a calculated one from the Alexandria database"}, "ground_state": {"method": "r²SCAN", "program": "dft", "energy_above_hull_meV_per_atom": 64, "magnetic_order": "none"}, "notes_on_the_results": {"notes": ["Without the coupling, neither edge is a threefold level that lies clear of the other bands, so no split-off energy is given."]}, "run_times": {"this_property": ["r²SCAN+SOC single point with band energies (6 atoms, 72 k-points, with a search for the band edges over many further k-points): 5 s on 16 vCPUs (Intel Xeon)."]}}